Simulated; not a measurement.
{"formula": "ZnInAsTe", "space_group": "R3m", "property": "self-trapping of a carrier as a small polaron", "of": {"carrier": "electron"}, "method": {"name": "r²SCAN+rVV10 supercell at one k-point, searched from several distortions in PBEsol, with the carrier's self-interaction avoided by taking its energy from an orbital of the distorted, neutral cell and its forces from a run with a twentieth of it", "program": "VASP 6.6.1, with our DFT code for the permittivities", "known_error": "In 34 cases in oxides and halides, of which only three were free holes, it agreed with measurement on whether a carrier traps itself."}, "notes": ["A starting distortion around a single atom was calculated for In, and for no other element.", "The values leave out spin–orbit coupling.", "The remaining notes are on the crystal's structure and ground state.", "Without spin–orbit coupling, a narrow gap in r²SCAN+rVV10 of a compound of Sb, Te, Hg or Tl can be too wide as well as too narrow.", "With spin–orbit coupling a gap in r²SCAN+rVV10 is usually too narrow, so it needn't be nearer the real one than the gap without."], "values": {"trapping_energy_eV": 0.0}, "structure": {"cell": {"a": 4.303, "c": 21.095}, "sites": [["Zn", "3a", 0, 0, 0], ["In", "3a", 0, 0, 0.4875], ["As", "3a", 0, 0, 0.1149], ["Te", "3a", 0, 0, 0.6227]], "relaxed_in": "r²SCAN+rVV10", "starting_structure": "a calculated one, made by putting other elements into a structure from the Materials Project or the Crystallography Open Database and relaxing it with the learned potential PET-OMat"}, "ground_state": {"method": "r²SCAN+rVV10", "program": "our DFT code", "energy_above_hull_meV_per_atom": 10, "magnetic_order": "none"}, "notes_on_the_results": {"notes": ["The supercell has 48 atoms, and its images lie 11.4 Å apart. In that cell, at one mean-value k-point, away from Γ, VASP relaxed one starting distortion with PBEsol, in which it never bound the electron, and then that one with r²SCAN+rVV10. In r²SCAN+rVV10, at that k-point, the undistorted cell's lowest empty orbital is 44% on As, 38% on In, 11% on Te and 7% on Zn, counting only what lies within spheres about the atoms, which would miss much of it if it is s-like.", "No self-trapped electron was found. From the likeliest starting structure it spread too far to count as localised in both functionals, even when the forces that it exerts on the atoms were artificially increased. So the trapping energy is given as 0. A large polaron, wider than the cell, isn't ruled out."]}, "run_times": {"this_property": ["Our DFT code, r²SCAN single point, 2 runs (4 atoms): 5 s (108 k-points) and 6 s (392 k-points) on 4 vCPUs.", "Our DFT code, r²SCAN single point with band energies, 4 runs (4 atoms, 196 k-points): from 8 s (bands at 12 k-points) to 19 s (bands at 150 k-points) on 4 vCPUs (Intel Xeon), summing to 45 s.", "Our DFT code, r²SCAN DFPT Γ-point phonons, permittivity and Born charges with their ground state (4 atoms, 392 k-points, further k-points of its own for the field's response): 73 s on 16 vCPUs (AMD EPYC)."]}}